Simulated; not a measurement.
{"formula": "ZrCo5B2", "space_group": "Immm", "property": "plasma frequency and Fermi velocity", "method": {"name": "r²SCAN", "program": "The DFT code and BoltzTraP2 26.3.1", "known_error": "In our tests on 28 metals, its plasma frequencies missed the measured ones by 13% in the median and were mostly too high, most of all in the magnets Fe and FeSn, at 1.7 and 2.6 times the measured."}, "notes": ["BoltzTraP2 interpolated the bands from 485 irreducible k-points. The sums over the Fermi surface are at 300 K, without spin–orbit coupling. The plasma frequency is Drude's, unscreened. All electrons are taken to have one mean free path λ, which isn't calculated. Correlations that make electrons heavier are left out.", "These are the figures of the magnetic order that is given, and can change much with that order.", "The remaining notes are on the crystal's structure and ground state.", "r²SCAN puts the magnetic metals Cr, Fe and Co too low in energy beside many of their compounds, so one that has been made can seem unstable, most of all where that element is among its competing phases.", "r²SCAN can give a metal moments that are too large, or that the real one lacks, and can choose the wrong order."], "structure": {"cell": {"a": 3.191, "b": 6.398, "c": 8.303}, "sites": [["Zr", "2a", 0, 0, 0], ["Co", "2d", 0.5, 0, 0.5], ["Co", "8l", 0, 0.1903, 0.3457], ["B", "4j", 0.5, 0, 0.2496]], "relaxed_in": "r²SCAN", "starting_structure": "a calculated one from the Alexandria database"}, "values": {"plasma_frequency_eV": 3.4, "rms_fermi_velocity_1e5_m_per_s": 2.89, "resistivity_times_mean_free_path_1e-16_ohm_m2": 13.9, "lowest_plasma_frequency_eV": 2.9, "highest_plasma_frequency_eV": 3.75, "resistivity_times_mean_free_path_along_best_axis_1e-16_ohm_m2": 11.4, "resistivity_times_mean_free_path_along_worst_axis_1e-16_ohm_m2": 18.2, "spin_polarisation_of_current_percent": 21}, "ground_state": {"method": "r²SCAN", "program": "dft", "energy_above_hull_meV_per_atom": 157, "magnetic_order": "ferromagnetic"}, "notes_on_the_results": {"notes": ["The plasma frequency is 3.75 eV along b, 3.50 along a and 2.90 along c, with a root mean square of 3.40.", "The resistivity times λ is 11.4 × 10⁻¹⁶ Ω m² along b, 13.8 along a and 18.2 along c, with a harmonic mean of 13.9.", "The mean plasma frequency is 2.65 eV for the majority spin and 2.14 eV for the minority spin, which add in squares. In these sums the two spins have 0.18 and 0.38 states per eV and atom, with root-mean-square velocities of 3.93 and 2.21 × 10⁵ m/s. With one relaxation time, the current's spin polarisation is 21%, in favour of the majority spin."]}, "run_times": {"this_property": ["r²SCAN single point with band energies, 3 runs (8 atoms, 1,152 k-points, spin-polarised): from 28 s (bands at 154 k-points) to 74 s (bands at 485 k-points) on 16 vCPUs (Intel Xeon), summing to 2.5 min.", "BoltzTraP2, band interpolation and Boltzmann transport, 2 runs (8 atoms, 15 bands): 6 s (154 irreducible k-points) and 8 s (485 irreducible k-points) on 4 vCPUs (AMD EPYC).", "Together these used 40 vCPU-minutes."]}}